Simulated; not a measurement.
{"step": "N2H4* → 2 NH2*", "covered_by": "Me-amd*, 4 in the cell, or 2.5 a nm²", "abbreviations": {"Me-amd": "N,N'-dimethylacetamidinate, C4H9N2"}, "face": "Rh(111)", "about": "Part of a network of reactions for the thermal atomic layer deposition of Rh on itself. The slab was cut from the crystal at rev-vdW-DF2's lattice (a = 3.811 Å), and is 6.6 Å thick, with its lowest 50% of atoms held. In rev-vdW-DF2's tests of this slab with Cl, CO and an adatom, a finer k-mesh than the energies' moved an energy of adsorption by up to 0.01 eV (0.6%), a wider cell (where the site was the same) by 0.04 eV (2.1%), and more held layers by 0.06 eV (3.0%), where the percentages are of those energies' mean size. The clean slab has no moment in rev-vdW-DF2, but r²SCAN+rVV10 has a magnetic state that is 3 meV an atom lower, which isn't used.", "method": "Plane-wave PAW DFT in our DFT code. rev-vdW-DF2 made the structures and vibrations, from starts that learned potentials proposed, and r²SCAN+rVV10, optB88-vdW and RPBE are single points on those structures. optB88-vdW is close kin to rev-vdW-DF2, so their agreement shows little. RPBE has no dispersion, so it binds large fragments too weakly, to the slab and to each other. A star marks what is adsorbed. Energies are electronic, with no zero-point energy unless they say so. PET-MAD ran with D3 dispersion. The slab is Rh100, with its lowest 50 atoms held, in a cell of 1.57 nm² by 25 Å, with a dipole correction. Its k-mesh is 2×2 shifted for structures and 3×3 for energies, which are extrapolated from a Gaussian smearing of 0.2 eV. Each energy had a search for lower electronic states. rev-vdW-DF2's also tested for a magnet, and the other methods have spin only where it found one. In a bond or a structure the slab's atoms are marked (s) and the layer's (l), and z is from the slab's highest atom under the layer alone. Atoms count as bonded within 1.22 times the sum of their covalent radii plus 0.1 Å, and hollows of different stacking aren't told apart. Wavenumbers are with the slab held still, so by the reduced mass the stretch of a bond to one of its atoms is too low, by up to about half where that atom is much the lighter. The layer is held still too, so the stretch of a heavy atom's bond to one of its light atoms can be several times too low. The layer's copies are spectators, and whatever the equation names is added to them. Every structure has that same count, which stay whole on the slab but are arranged anew, and its energy is taken against the layer alone, as its own search arranged it, which needn't be the lowest way. What is added can squeeze the spectators into the rest of a small cell, which can cost more than on a wide face at this coverage. Only a metal atom that is added, bare or in a complex, may bond to spectators, and not if one of its ligands is their like. Any other bond to one counts as another species, and so as another step. Whether such a layer would form, or last at a process's temperature, isn't tested here. Each reactant and product is at its lowest found, in a cell of its own with the whole layer.", "the_layer_alone_in_rev-vdW-DF2": {"copies_by_their_bonds": {"N to 1 Rh (×2)": 4}}, "search": "The learned potential PET-MAD began 18 scans and 40 guesses with the bonds half made, tried tops in 64 further arrangements of the spectators, and refined the lowest. DFT tried 3 of its lowest paths, and a lower one may exist. Moves between sites, of the spectators too, are taken to be faster than the step.", "known_errors": ["Against 15 barriers of small molecules on Ru, Rh, Ir and NiAl, derived from measurements (three are those of functionals that match molecular beams, one of them RPBE), the mean absolute error was 0.41 eV (46% of the mean size) in rev-vdW-DF2, 0.50 (55%) in r²SCAN+rVV10, 0.35 (39%) in optB88-vdW and 0.16 (18%) in RPBE. On average rev-vdW-DF2 put the 7 from the gas 0.56 eV (77%) too low, the 5 splittings on the surface 0.29 eV (31%) too low and the 3 recombinations 0.28 eV (22%) too high. In rev-vdW-DF2, 29 differences between them of over 0.2 eV (0.87 on average) were 58% off, and 86% had the right sign. So rev-vdW-DF2 missed our pass mark (0.2 eV and 25%, with differences under 50% off and 85% right in sign). RPBE met it. Trends between faces are barely tested. No measured case had a halogen, a precursor or a large ligand, or was on Mo or a silicide.", "That check is of clean faces. Among spectators only two values were checked, water's binding among O on Ru and CO's barrier to burning among O on Rh (with 0.44 of a layer, against the measured 0.5), and the mean absolute error was 0.18 eV (20% of the mean size) in rev-vdW-DF2, 0.33 (37%) in r²SCAN+rVV10, 0.18 (21%) in optB88-vdW and 0.27 (30%) in RPBE. These are too few for a pass.", "A lower arrangement may exist. A fragment that is no step's reactant has seldom had such a start.", "Of 161 random states and tops on covered faces, a search twice as long from another seed found one lower by over 0.1 eV for 29 (18%), by 1.12 eV at most, and only a higher one for 25. It found one for 1 of the 2 that had none.", "In 14 random cases with no spin in the narrower cells, VASP's r²SCAN+rVV10 gave the saddles' heights over their two ends within 0.008 eV of this program's on average (1.0% of their mean size), and 0.04 eV at worst."], "outcome": "The top is a saddle that was converged on DFT's forces, with a negative curvature along its mode. DFT relaxations from its two sides gave the structures before and after it. Those could stop at 0.05 eV/Å, so either may be a shelf and no true minimum.", "top_above_the_reactants_eV": {"covered": {"rev-vdW-DF2": 0.55, "r²SCAN+rVV10": 0.59, "optB88-vdW": 0.55, "RPBE": 0.81, "range": "0.26 eV, 42% of their mean size (0.04 eV without RPBE)"}, "clean": {"rev-vdW-DF2": 0.39, "r²SCAN+rVV10": 0.49, "optB88-vdW": 0.33, "RPBE": 0.33}}, "top_above_the_free_molecule_eV": {"covered": {"rev-vdW-DF2": -0.74, "r²SCAN+rVV10": -0.89, "optB88-vdW": -0.79, "RPBE": 0.66, "range": "1.55 eV, 201% of their mean size (0.15 eV without RPBE)", "signs": "differ, but only by RPBE's"}, "clean": {"rev-vdW-DF2": -1.17, "r²SCAN+rVV10": -1.28, "optB88-vdW": -1.19, "RPBE": -0.27}}, "top_above_the_products_eV": {"covered": {"rev-vdW-DF2": 1.85, "r²SCAN+rVV10": 2.03, "optB88-vdW": 1.83, "RPBE": 2.03, "range": "0.20 eV, 10% of their mean size (0.20 eV without RPBE)"}, "clean": {"rev-vdW-DF2": 1.69, "r²SCAN+rVV10": 1.92, "optB88-vdW": 1.66, "RPBE": 1.59}}, "reaction_energy_eV": {"covered": {"rev-vdW-DF2": -1.3, "r²SCAN+rVV10": -1.44, "optB88-vdW": -1.28, "RPBE": -1.22, "range": "0.22 eV, 17% of their mean size (0.16 eV without RPBE)", "signs": "agree"}, "clean": {"rev-vdW-DF2": -1.3, "r²SCAN+rVV10": -1.44, "optB88-vdW": -1.33, "RPBE": -1.26}}, "rise_of_the_top_from_the_clean_face_eV": {"rev-vdW-DF2": 0.44, "r²SCAN+rVV10": 0.39, "optB88-vdW": 0.4, "RPBE": 0.93, "range": "0.54 eV, 100% of their mean size (0.05 eV without RPBE)", "signs": "agree"}, "rates": {"about": "By transition-state theory, at kT/h over the highest in free energy of the top and the two sides, with no tunnelling, diffusion or count of equivalent paths. Where two fragments meet, a constant is per site, and is to be multiplied by both coverages. The adsorbate's atoms vibrate harmonically on a rigid slab, with imaginary modes and those under 50 cm⁻¹ raised to that, which understates the entropy of what is loosely bound. They leave out the layer's own vibrations and the entropy of its arrangements.", "°C": [200, 300, 400], "forward": {"rev-vdW-DF2_zero_point_change_to_the_top_eV": -0.12, "rev-vdW-DF2_prefactor_over_the_top_at_300_°C_per_s": "2.1e+12", "log10_rate_constant_per_s": {"rev-vdW-DF2": [7.7, 8.5, 9.2], "r²SCAN+rVV10": [7.2, 8.2, 8.8], "optB88-vdW": [7.7, 8.6, 9.2], "RPBE": [4.9, 6.2, 7.2], "range": [2.8, 2.4, 2.0], "range_without_RPBE": [0.5, 0.4, 0.4]}}, "backward": {"rev-vdW-DF2_zero_point_change_to_the_top_eV": -0.01, "rev-vdW-DF2_prefactor_over_the_top_at_300_°C_per_s": "6.0e+12", "log10_rate_constant_per_s": {"rev-vdW-DF2": [-6.9, -3.4, -1.0], "r²SCAN+rVV10": [-8.8, -5.0, -2.3], "optB88-vdW": [-6.6, -3.2, -0.8], "RPBE": [-8.8, -5.0, -2.4], "range": [2.2, 1.8, 1.6], "range_without_RPBE": [2.2, 1.8, 1.5]}}, "from_the_gas": {"about": "Of an ideal gas that is trapped at every collision, and then either leaves or takes this step, on 15 sites a nm². It assumes a free way to where the path begins, which may be a ready hole in the layer, so the real chance may be orders of magnitude lower.", "collisions_per_site_and_s_at_10_Pa": [14000.0, 13000.0, 12000.0], "log10_chance_per_collision_if_the_way_in_is_free": {"rev-vdW-DF2": [0.0, 0.0, 0.0], "r²SCAN+rVV10": [0.0, 0.0, 0.0], "optB88-vdW": [0.0, 0.0, 0.0], "RPBE": [-11.2, -9.9, -9.0], "range": [11.2, 9.9, 9.0], "range_without_RPBE": [0.0, 0.0, 0.0]}}}, "in_rev-vdW-DF2": {"apart": {"N2H4*": "N to 1 Rh", "NH2*": "N to 2 Rh"}, "along_the_path": {"before": {"eV_against_the_top_on_the_structures_mesh": -0.46, "parting_N1–N4_Å": 1.47, "bonded": "N to 1 Rh (×2)"}, "top": {"eV_against_the_top_on_the_structures_mesh": 0.0, "parting_N1–N4_Å": 2.04, "bonded": "N to 1 Rh (×2)"}, "after": {"eV_against_the_top_on_the_structures_mesh": -1.1, "parting_N1–N4_Å": 3.27, "bonded": "N to 1 Rh; N to 2 Rh"}}, "at_the_top": {"bonds_to_the_slab_Å": {"N1–Rh(s)": [1.97], "N4–Rh(s)": [1.97]}, "own_bonds_Å": {"N1–H2": 1.03, "N1–H3": 1.02, "N4–H5": 1.02, "N4–H6": 1.03}, "bader_charge_e": -0.13, "bader_charges_e": {"N1": -0.8, "H2": 0.38, "H3": 0.37, "N4": -0.8, "H5": 0.36, "H6": 0.37}, "work_function_eV": {"the_layer_alone": 3.09, "with_it": 2.88}, "wavenumbers_cm-1": "234i 191 209 229 463 466 544 590 663 714 744 777 1392 1410 3292 3299 3427 3452", "to_the_nearest_spectators_Å": ["H2–N(l) 2.19", "H6–C(l) 2.36", "H5–H(l) 2.93"], "structure_Å": "N1 0.00 0.00 1.93; H2 -0.62 0.67 2.39; H3 0.73 -0.38 2.54; N4 -1.15 -1.68 1.90; H5 -2.02 -1.32 2.30; H6 -0.66 -2.33 2.53; Rh(s) 0.32 0.25 0.00; Rh(s) -1.06 -2.04 -0.04; N(l) -1.18 2.76 2.05; C(l) 1.37 -3.51 2.67; H(l) -4.80 -1.55 3.20"}}, "notes": ["Some of the clean face's values are from a cell of another width."], "doubts": ["The barrier to getting through the layer from the gas has no estimate here, and may be what limits this step."], "run_times": ["a search for a fragment's layers with the learned potential PET-MAD (220 atoms): 6,507 s on 16 vCPUs (AMD EPYC).", "anneals by molecular dynamics, and relaxations with a learned potential, and not DFT (160 atoms): 91 s on one shared H100.", "relaxations with a learned potential, and not DFT (160 atoms): 2 s on one shared H100.", "rev-vdW-DF2 relaxation of a slab in our DFT code, 4 runs (160 atoms): 304 to 665 s each on 16 vCPUs (AMD EPYC).", "rev-vdW-DF2 single point on a slab in our DFT code, with a search for lower electronic states, 3 runs (160 to 166 atoms): 145 to 2,714 s each on 16 vCPUs (AMD EPYC, Intel Xeon).", "a search for a fragment's poses with the learned potential PET-MAD (106 atoms): 312 s on 16 vCPUs (AMD EPYC).", "a search for a step's saddles with the learned potential PET-MAD, 2 runs (106 to 166 atoms): 1,417 to 3,359 s each on 16 vCPUs (AMD EPYC, Intel Xeon).", "a search for a fragment's poses among spectators with the learned potential PET-MAD (166 atoms): 783 s on 16 vCPUs (AMD EPYC).", "rev-vdW-DF2 search for a saddle and its ends in our DFT code, with the learned potential PET-MAD choosing the steps (166 atoms): 5,053 s on 16 vCPUs (Intel Xeon).", "r²SCAN+rVV10 single point on a slab in our DFT code, with a search for lower electronic states, 2 runs (160 to 166 atoms): 426 to 464 s each on 16 vCPUs (AMD EPYC).", "optB88-vdW single point on a slab in our DFT code, with a search for lower electronic states, 2 runs (160 to 166 atoms): 123 to 165 s each on 16 vCPUs (AMD EPYC, Intel Xeon).", "RPBE single point on a slab in our DFT code, with a search for lower electronic states, 2 runs (160 to 166 atoms): 87 to 175 s each on 16 vCPUs (AMD EPYC).", "rev-vdW-DF2 force constants of an adsorbate by finite differences in our DFT code (166 atoms): 1,689 s on 16 vCPUs (AMD EPYC)."]}